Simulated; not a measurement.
{"formula": "BaCoRuP2", "space_group": "I-4m2", "property": "plasma frequency and Fermi velocity", "method": {"name": "r²SCAN", "program": "The DFT code and BoltzTraP2 26.3.1", "known_error": "In our tests on 28 metals, its plasma frequencies missed the measured ones by 13% in the median and were mostly too high, most of all in the magnets Fe and FeSn, at 1.7 and 2.6 times the measured."}, "notes": ["BoltzTraP2 interpolated the bands from 210 irreducible k-points. The sums over the Fermi surface are at 300 K, without spin–orbit coupling. The plasma frequency is Drude's, unscreened. All electrons are taken to have one mean free path λ, which isn't calculated. Correlations that make electrons heavier are left out.", "The remaining notes are on the crystal's structure and ground state.", "r²SCAN puts the magnetic metals Cr, Fe and Co too low in energy beside many of their compounds, so one that has been made can seem unstable, most of all where that element is among its competing phases."], "structure": {"cell": {"a": 3.857, "c": 12.657}, "sites": [["Ba", "2a", 0, 0, 0], ["Co", "2c", 0, 0.5, 0.25], ["Ru", "2d", 0, 0.5, 0.75], ["P", "4e", 0, 0, 0.3436]], "relaxed_in": "r²SCAN", "starting_structure": "a calculated one, made by putting other elements into a structure from the Materials Project or the Crystallography Open Database and relaxing it with the learned potential PET-OMat"}, "values": {"plasma_frequency_eV": 3.39, "rms_fermi_velocity_1e5_m_per_s": 5.13, "resistivity_times_mean_free_path_1e-16_ohm_m2": 23.0, "lowest_plasma_frequency_eV": 2.19, "highest_plasma_frequency_eV": 3.85, "resistivity_times_mean_free_path_along_best_axis_1e-16_ohm_m2": 17.7, "resistivity_times_mean_free_path_along_worst_axis_1e-16_ohm_m2": 58.8}, "ground_state": {"method": "r²SCAN", "program": "dft", "energy_above_hull_meV_per_atom": 6, "magnetic_order": "none"}, "notes_on_the_results": {"notes": ["The plasma frequency is 3.85 eV in the ab plane and 2.19 along c, with a root mean square of 3.39. On their own k-mesh, these sums have 0.31 states per eV and atom at the Fermi level.", "The resistivity times λ is 17.7 × 10⁻¹⁶ Ω m² in the ab plane and 58.8 along c, with a harmonic mean of 23.0."]}, "run_times": {"this_property": ["r²SCAN single point with band energies, 3 runs (5 atoms, 512 k-points): from 15 s (bands at 87 k-points) to 32 s (bands at 320 k-points) on 4 vCPUs (AMD EPYC), summing to 71 s.", "BoltzTraP2, band interpolation and Boltzmann transport, 2 runs (5 atoms, 4 bands): 5 s (87 irreducible k-points) and 5 s (210 irreducible k-points) on 4 vCPUs (AMD EPYC).", "Together these used 5.4 vCPU-minutes."]}}